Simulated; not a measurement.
{"material": "amorphous C₈₁H₁₉ at 2.819 g/cm³", "family": "covalent amorphous films", "design": {"base": "C", "second": "H", "second_percent": 19, "third": null, "third_percent": 0, "fourth": null, "fourth_percent": 0, "packing": 92}, "nominal_atomic_percent": {"C": 81.0, "H": 19.0}, "method": "One cell of this glass, which learned potentials quenched from the melt and DFT then relaxed. One cell's values scatter about the glass's. Springs hindered gas molecules from forming while it was hot, and where there is Si they also hinder any O from bonding to C or H. The density is an input. So fast a quench leaves far more dangling bonds than a real film has, and the composition may really crystallise or unmix. VASP then calculated the cells in r²SCAN+rVV10 at one k-point, without spin. A cell counts as relaxed if no force is over 0.15 eV/Å. A learned potential proposes how the ions follow a strain or a field, and directions in which it slides are pinned. That can leave one cell's modulus a fifth too high. The moduli are Voigt's averages, an upper bound. Neighbours are counted within 0.4 Å of the sum of their covalent radii but not across four-membered rings, and their means are over the atoms other than hydrogen. The mean bond length averages each kind of bond's median, and leaves out bonds to hydrogen. The formation energy is from the elements' crystals and molecules, whose runs had their own cutoff and k-meshes, with no correction. The electrons' responses are plain r²SCAN's. The spectrum is of independent electrons on a finer mesh, with the empty bands raised by HSE06's shift. The index is at 633 nm, from ε∞ in a finite field, with that spectrum's dispersion. A defect's absorption can pull a cell's index below √ε∞.", "check_against_measurements": {"summary": "Against measurements on deposited films, at their measured densities, this method's mean error, and its root-mean-square error in a change, were: Young's modulus 15% high and 31% (9 cases, and 4 with no value); index 31% high and 76% (10 cases, and 7 with no value); dielectric constant κ 4% low and 23% (13 cases, and 1 with no value). Over amorphous materials of all sorts, they were 1% high and 2% for 50 bond lengths, and 1% high and 13% for 53 coordination numbers. The index did no better than predicting no change. No formation energy or thermal conductivity was compared.", "properties": {"Young's modulus": {"bar": "missed, with an error in a change of 31%, against a bar of 22% and 143% for predicting no change", "least_change_taken_as_resolved": "37%"}, "dielectric constant κ": {"bar": "missed, with an error in a change of 23%, against a bar of 15% and 40% for predicting no change", "least_change_taken_as_resolved": "27%"}, "mean bond length": {"bar": "missed, with an error in a change of 2.7% among films, against a bar of 2% and 22% for predicting no change", "least_change_taken_as_resolved": "4%"}, "mean coordination number": {"bar": "missed, with an error in a change of 13% (15% among films), against a bar of 10% and 69% for predicting no change", "least_change_taken_as_resolved": "17%"}}, "failed": {"refractive index": "an error in a change of 76%, against a bar of 3.5% and 18% for predicting no change"}}, "atoms_in_the_cell": {"C": 94, "H": 22}, "density_g_per_cm3": 2.819, "youngs_modulus_gpa": 567.572, "mean_coordination": 3.681, "mean_bond_length_angstrom": 1.512, "formation_energy_ev_per_atom": 0.412, "pressure_gpa": 12.861, "bulk_modulus_gpa": 312.198, "shear_modulus_gpa": 237.08, "hse06_gap_between_levels_at_gamma_ev": 0.393, "failures": ["It gave no response to a field. Its gap in r²SCAN is under 0.25 eV, which is too narrow for a finite field."], "structure_from_the_learned_potential": {"cubic_cell_side_angstrom": 8.786, "positions_angstrom": {"C": [[0.244, 8.625, 8.458], [7.066, 8.288, 2.93], [4.869, 4.315, 3.414], [3.393, 3.183, 1.043], [8.136, 8.231, 7.177], [2.711, 4.32, 1.683], [6.65, 8.702, 7.263], [3.659, 2.148, 4.332], [7.165, 8.477, 1.354], [8.145, 5.988, 2.939], [8.357, 3.739, 5.507], [1.768, 8.279, 8.197], [4.178, 2.595, 1.962], [8.501, 3.119, 1.878], [8.554, 1.236, 8.78], [7.558, 3.834, 6.696], [5.366, 1.735, 2.102], [7.716, 6.655, 5.406], [6.335, 4.121, 2.99], [6.315, 3.021, 6.628], [5.905, 7.924, 0.674], [5.683, 6.373, 2.581], [5.731, 3.079, 5.253], [4.906, 4.363, 5.007], [8.446, 6.425, 0.454], [2.066, 6.773, 8.514], [4.378, 5.66, 2.824], [1.531, 2.908, 3.263], [2.681, 4.925, 4.315], [0.819, 2.102, 6.751], [2.915, 0.998, 3.714], [4.034, 8.558, 6.508], [7.704, 6.852, 6.784], [4.692, 8.045, 4.378], [5.452, 5.715, 5.505], [3.612, 7.273, 6.311], [5.864, 6.374, 0.958], [2.573, 6.701, 1.209], [5.57, 5.784, 6.995], [2.189, 3.958, 7.633], [4.973, 0.332, 5.457], [1.349, 6.843, 4.745], [0.927, 0.978, 5.799], [1.719, 1.519, 3.078], [1.275, 5.317, 4.563], [6.717, 5.957, 4.785], [0.865, 4.569, 8.162], [8.704, 1.647, 1.565], [7.169, 4.275, 0.256], [0.609, 8.085, 2.159], [3.588, 5.597, 1.496], [6.391, 2.178, 1.12], [6.655, 3.044, 4.01], [0.827, 4.42, 5.688], [1.896, 7.29, 2.225], [2.442, 7.256, 3.626], [3.021, 6.375, 7.303], [8.61, 8.762, 5.732], [3.298, 8.499, 3.851], [8.055, 3.225, 4.323], [2.955, 2.901, 8.468], [3.448, 6.152, 3.915], [6.004, 1.718, 3.533], [0.212, 3.547, 3.214], [0.045, 2.285, 7.871], [2.623, 3.881, 3.169], [6.321, 0.254, 5.95], [0.802, 5.881, 8.601], [4.284, 6.744, 5.06], [5.653, 8.565, 8.188], [0.8, 0.809, 2.308], [8.777, 7.486, 4.729], [1.687, 3.248, 6.325], [7.35, 0.478, 5.149], [4.443, 5.43, 7.844], [4.632, 5.636, 0.444], [7.041, 3.513, 1.577], [6.779, 5.573, 3.329], [3.884, 3.188, 3.245], [7.44, 1.132, 0.996], [8.354, 3.733, 8.044], [0.479, 5.067, 3.298], [6.761, 6.137, 7.547], [3.096, 0.108, 8.715], [4.998, 1.74, 4.748], [7.113, 5.809, 0.198], [3.213, 4.934, 7.03], [7.162, 0.766, 3.72], [4.2, 0.08, 7.908], [3.493, 4.313, 5.525], [8.507, 7.835, 0.879], [8.347, 7.49, 3.247], [3.028, 2.891, 5.627], [5.655, 7.757, 3.171]], "H": [[3.569, 2.354, 6.394], [3.155, 0.338, 0.982], [4.998, 8.195, 1.178], [1.164, 5.311, 2.508], [0.678, 5.114, 6.511], [3.8, 2.543, 7.896], [1.921, 0.53, 5.814], [7.296, 4.868, 6.685], [1.839, 8.343, 7.132], [0.921, 1.483, 4.84], [8.262, 5.956, 1.817], [0.345, 3.674, 1.198], [5.531, 3.381, 7.289], [5.048, 0.752, 1.83], [1.762, 4.496, 1.228], [6.249, 4.025, 8.553], [6.536, 2.012, 6.931], [1.781, 7.054, 5.706], [5.875, 2.304, 0.175], [8.066, 1.275, 3.432], [5.057, 8.325, 2.503], [2.306, 2.029, 8.54]]}}, "structure_relaxed_by_dft": {"cubic_cell_side_angstrom": 8.786, "positions_angstrom": {"C": [[0.244, 8.635, 8.446], [7.071, 8.291, 2.935], [4.874, 4.317, 3.423], [3.401, 3.18, 1.04], [8.125, 8.251, 7.18], [2.701, 4.314, 1.684], [6.661, 8.754, 7.272], [3.66, 2.149, 4.325], [7.158, 8.475, 1.354], [8.141, 5.987, 2.938], [8.369, 3.721, 5.501], [1.772, 8.273, 8.201], [4.181, 2.598, 1.962], [8.499, 3.118, 1.865], [8.558, 1.241, 0.01], [7.553, 3.842, 6.683], [5.363, 1.733, 2.11], [7.731, 6.644, 5.428], [6.343, 4.119, 3.01], [6.283, 3.056, 6.64], [5.902, 7.925, 0.682], [5.684, 6.373, 2.589], [5.728, 3.08, 5.254], [4.908, 4.364, 5.007], [8.441, 6.44, 0.37], [2.068, 6.765, 8.524], [4.378, 5.661, 2.827], [1.542, 2.909, 3.245], [2.681, 4.921, 4.316], [0.823, 2.095, 6.763], [2.919, 1.0, 3.696], [4.048, 8.549, 6.513], [7.739, 6.836, 6.818], [4.695, 8.048, 4.383], [5.45, 5.72, 5.505], [3.619, 7.272, 6.3], [5.867, 6.374, 0.973], [2.565, 6.691, 1.216], [5.547, 5.816, 6.997], [2.189, 3.937, 7.628], [4.983, 0.335, 5.453], [1.36, 6.847, 4.753], [0.96, 0.956, 5.815], [1.734, 1.508, 3.041], [1.279, 5.32, 4.563], [6.723, 5.958, 4.807], [0.87, 4.553, 8.166], [8.707, 1.64, 1.533], [7.163, 4.272, 0.242], [0.613, 8.078, 2.15], [3.587, 5.597, 1.506], [6.375, 2.178, 1.117], [6.658, 3.039, 4.018], [0.829, 4.426, 5.694], [1.902, 7.293, 2.225], [2.447, 7.256, 3.632], [3.07, 6.359, 7.34], [8.616, 8.761, 5.73], [3.298, 8.497, 3.851], [8.072, 3.2, 4.321], [2.971, 2.891, 8.46], [3.451, 6.15, 3.918], [6.001, 1.717, 3.535], [0.217, 3.549, 3.202], [0.026, 2.281, 7.86], [2.63, 3.882, 3.174], [6.339, 0.294, 5.954], [0.814, 5.87, 8.573], [4.284, 6.746, 5.056], [5.655, 8.584, 8.185], [0.811, 0.794, 2.291], [8.783, 7.488, 4.74], [1.681, 3.245, 6.32], [7.368, 0.501, 5.146], [4.388, 5.482, 7.83], [4.624, 5.634, 0.459], [7.034, 3.512, 1.577], [6.778, 5.577, 3.35], [3.893, 3.194, 3.249], [7.425, 1.127, 0.984], [8.345, 3.733, 8.039], [0.485, 5.067, 3.294], [6.712, 6.172, 7.564], [3.103, 0.107, 8.718], [4.997, 1.742, 4.747], [7.088, 5.807, 0.194], [3.201, 4.906, 7.017], [7.168, 0.772, 3.716], [4.21, 0.07, 7.909], [3.489, 4.3, 5.525], [8.505, 7.829, 0.865], [8.355, 7.49, 3.25], [3.027, 2.872, 5.625], [5.665, 7.756, 3.184]], "H": [[3.565, 2.333, 6.394], [3.188, 0.289, 0.997], [4.995, 8.197, 1.186], [1.17, 5.322, 2.509], [0.656, 5.141, 6.504], [3.832, 2.554, 7.894], [1.947, 0.495, 5.838], [7.289, 4.865, 6.616], [1.853, 8.32, 7.132], [0.947, 1.473, 4.865], [8.171, 5.891, 1.851], [0.338, 3.671, 1.175], [5.503, 3.5, 7.258], [5.038, 0.758, 1.824], [1.745, 4.476, 1.232], [6.243, 4.027, 8.537], [6.446, 2.061, 7.026], [1.8, 7.05, 5.72], [5.847, 2.311, 0.175], [8.058, 1.295, 3.417], [5.082, 8.339, 2.515], [2.329, 2.007, 8.526]]}}, "run_times": ["melt and quenches on learned NEPs in LAMMPS, and an anneal on PET-MAD-S 1.6, 6 runs (115 to 116 atoms): 7,955 to 9,206 s each on 4 vCPUs (AMD EPYC).", "r²SCAN+rVV10 relaxation in VASP, 6 runs (115 to 116 atoms): 305 to 1,058 s each on 16 vCPUs (AMD EPYC, Intel Xeon).", "a step, with no result, 4 runs: 44 to 72 s each on 16 vCPUs (AMD EPYC, Intel Xeon).", "r²SCAN+rVV10 elastic constants in VASP, 6 runs (115 to 116 atoms): 453 to 1,225 s each on 16 vCPUs (AMD EPYC, Intel Xeon).", "HSE06 levels in VASP, 4 runs (115 to 116 atoms): 72 to 465 s each on 16 vCPUs (AMD EPYC).", "r²SCAN optical spectrum in VASP, 4 runs (115 to 116 atoms): 251 to 660 s each on 16 vCPUs (AMD EPYC, Intel Xeon)."]}